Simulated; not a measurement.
{"formula": "Sr2ScAlS5", "space_group": "Cmc2_1", "property": "Pockels effect", "method": {"name": "r²SCAN perturbation theory for χ⁽²⁾, the Raman tensors, the Born charges and the vibrations at Γ, in a clamped cell at 0 K and at low optical frequency", "program": "The DFT code, with our own scripts for combining those by Veithen, Gonze and Ghosez's formula", "known_error": "In our tests on ten bulk crystals with gaps over 1.5 eV in r²SCAN, a main entry was typically 16% from the measured one and 0.6 to 1.3 times it, but three or four times off against films of AlN and GaN, and other entries were rougher."}, "notes": ["r is in Voigt's notation, with x, y and z along a, b and c. Symmetry gives the entries that aren't listed, and all change sign in the inverted crystal.", "Each largest value is over all polarisations of the light and directions of the field. The field's sense, which isn't given, is the one that makes r positive, and its parts' signs follow that.", "A field E changes the refractive index n by −n³rE/2.", "The remaining notes are on the crystal's structure and ground state.", "The gap in r²SCAN is typically 20 to 30% too narrow, by our tests."], "structure": {"cell": {"a": 3.864, "b": 17.317, "c": 12.316}, "sites": [["Sr", "4a", 0, 0.1164, 0], ["Sr", "4a", 0, 0.1298, 0.3616], ["Sc", "4a", 0, 0.2101, 0.6544], ["Al", "4a", 0, 0.4393, 0.2479], ["S", "4a", 0, 0.0495, 0.647], ["S", "4a", 0, 0.2919, 0.0176], ["S", "4a", 0, 0.3132, 0.3019], ["S", "4a", 0, 0.3516, 0.6769], ["S", "4a", 0, 0.5007, 0.4039]], "relaxed_in": "r²SCAN", "starting_structure": "a calculated one from the Alexandria database"}, "values": {"largest_r_pm_per_V": 1.39, "largest_n3r_pm_per_V": 15.5, "largest_n3r_over_the_permittivity_along_the_field_pm_per_V": 1.21, "of_the_largest_r": {"light_polarised": "at θ = 50° from z and φ = 90° from x", "field": "at θ = 51° from z and φ = 90° from x", "electrons_part_pm_per_V": 0.74, "ions_part_pm_per_V": 0.65, "clamped_permittivity_along_the_field": 12.7, "vibrations_that_give_most": [{"frequency_cm-1": 243, "part_pm_per_V": 0.34, "kinetic_energy": "83% on S"}]}, "r_pm_per_V": {"r42": -1.1, "r23": -1.08, "r13": 0.74, "r51": 0.7, "r33": -0.57}, "electrons_parts_pm_per_V": {"r42": -0.59, "r23": -0.57, "r13": 0.48, "r51": 0.52, "r33": -0.28}, "ions_parts_pm_per_V": {"r42": -0.51, "r23": -0.5, "r13": 0.26, "r51": 0.17, "r33": -0.29}, "refractive_indices_for_light_polarised": {"along a": 2.306, "along b": 2.248, "along c": 2.213}}, "ground_state": {"method": "r²SCAN", "program": "dft", "energy_above_hull_meV_per_atom": 12, "magnetic_order": "none"}, "notes_on_the_results": {"notes": ["The electrons' response keeps r²SCAN's own gap, which is about 2.3 eV on its k-mesh, though a mesh can miss the band edges. The cell is clamped, as above its acoustic resonances, so the part that a piezoelectric strain adds is left out.", "The product n³r is largest for about the same light and field as r.", "The ratio of n³r to the clamped permittivity along the field is largest for about the same light and field as r."]}, "run_times": {"this_property": ["r²SCAN DFPT Raman tensors and χ⁽²⁾ with their ground state (18 atoms, 24 k-points, further k-points of its own for the field's response): 6.4 min on 16 vCPUs (Intel Xeon).", "r²SCAN DFPT Γ-point phonons, permittivity and Born charges with their ground state (18 atoms, 81 k-points, further k-points of its own for the field's response): 4.1 min on 16 vCPUs (Intel Xeon).", "Together these used 2.8 vCPU-hours."]}}